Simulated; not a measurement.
{"formula": "La2O2S", "space_group": "P-3m1", "property": "the band gap in the modified Becke–Johnson potential, a semilocal stand-in for a hybrid", "method": {"name": "the mBJ potential, starting from the crystal as relaxed in r²SCAN", "program": "VASP 6.6.1", "run_in": "mBJ", "in_general": "Tran and Blaha's potential (2009) is made for gaps. It is self-consistent on the ground state's structure and magnetic order, without spin–orbit coupling. In our tests against measured gaps, it erred by 0.2 eV without bias for 29 common s–p semiconductors, where r²SCAN was 0.55 too low. mBJ averaged 0.7 too low for wide-gap insulators, 0.4 for empty d shells and 1.3 for copper(I). Open d shells can be far off. VASP gives the potential and its levels, and our own scripts find the band edges.", "caveats": ["The authors of mBJ fitted its two parameters to the measured band gaps of 23 solids, and this crystal may have been among them."]}, "values": {"band_gap_in_mBJ_in_eV": 3.79, "excess_of_the_least_direct_gap_over_the_band_gap_in_mBJ_in_eV": 0.12}, "structure": {"cell": {"a": 4.059, "c": 6.963}, "sites": [["La", "2d", "1/3", "2/3", 0.2807], ["O", "2d", "1/3", "2/3", 0.6277], ["S", "1a", 0, 0, 0]], "relaxed_in": "r²SCAN", "starting_structure": "a measured one from the Crystallography Open Database"}, "notes_on_the_results": {"notes": ["Band gap in mBJ, by VASP, on the structure that r²SCAN gave: 3.79 eV, indirect, from A to M. The least direct gap is 3.92 eV, at a point near k = (0.03, 0, 0.28). Here k is in the reciprocal axes of the conventional cell.", "The potential's strength c, which follows from the cell's mean of |∇ρ|/ρ, is 1.32. Becke and Johnson's own potential has c = 1.", "Band gap in r²SCAN itself, by our DFT code in the ground state: 3.38 eV, indirect, from A to K."]}, "run_times": {"this_calculation": ["VASP, mBJ ground state and band-edge search (5 atoms, 144 k-points): 89 s on 16 vCPUs (AMD EPYC)."]}}